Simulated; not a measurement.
{"material": "amorphous Zr₇₄La₂₆ oxide", "family": "optical oxide films and glasses", "design": {"base": "Zr", "second": "La", "second_percent": 26, "third": null, "third_percent": 0, "fourth": null, "fourth_percent": 0}, "nominal_atomic_percent": {"La": 9.06, "O": 65.16, "Zr": 25.78}, "method": "One cell of this glass, which learned potentials quenched from the melt and DFT then relaxed. One cell's values scatter about the glass's. Springs kept the hot anions from pairing. So fast a quench leaves more disorder than a real glass has, and the composition may really crystallise or unmix. VASP then calculated the cells in r²SCAN+rVV10 at one k-point, without spin. A cell counts as relaxed if no force is over 0.15 eV/Å. A learned potential proposes how the ions follow a strain or a field, and directions in which it slides are pinned. That can leave one cell's modulus a fifth too high. The moduli are Voigt's averages, an upper bound. Neighbours are counted within 1.32 times the cation's usual distance to its three nearest anions, and their means are over the cations. The mean bond length averages each kind of bond's median. The formation energy is from the elements' crystals and molecules, whose runs had their own cutoff and k-meshes, with no correction. The electrons' responses are plain r²SCAN's. The spectrum is of independent electrons on a finer mesh, with the empty bands raised by HSE06's shift. Tauc's line is fitted where α is 30,000 to 200,000 per cm, and no gap is given where it ends well below the cells' lowest transitions. The index is at 633 nm, from ε∞ in a finite field, with that spectrum's dispersion.", "check_against_measurements": {"summary": "Against measurements on dense films and bulk glasses of oxides and oxynitrides, this method's mean error, and its root-mean-square error in a change, were: density 1% low and 5% (45 cases); Young's modulus 18% low and 21% (29 cases); index 1% high and 3% (34 cases); dielectric constant κ 3% low and 37% (76 cases); Tauc gap 13% low and 23% (31 cases, and 1 with no value). Over amorphous materials of all sorts, they were 1% high and 2% for 50 bond lengths, and 1% high and 13% for 53 coordination numbers. No formation energy or thermal conductivity was compared.", "properties": {"density": {"bar": "met", "least_change_taken_as_resolved": "12%"}, "Young's modulus": {"bar": "missed, with an error in a change of 21% (23% among films), against a bar of 11% and 64% for predicting no change", "least_change_taken_as_resolved": "26%"}, "refractive index": {"bar": "missed, with an error in a change of 4.1% among films, against a bar of 3.5% and 19% for predicting no change", "least_change_taken_as_resolved": "7%"}, "dielectric constant κ": {"bar": "missed, with an error in a change of 37% (45% among films), against a bar of 15% and 90% for predicting no change", "least_change_taken_as_resolved": "57%"}, "Tauc gap": {"bar": "missed, with an error in a change of 23%, against a bar of 9% and 39% for predicting no change", "least_change_taken_as_resolved": "26%"}, "mean bond length": {"bar": "missed, with an error in a change of 2.7% among films, against a bar of 2% and 22% for predicting no change", "least_change_taken_as_resolved": "4%"}, "mean coordination number": {"bar": "missed, with an error in a change of 13% (15% among films), against a bar of 10% and 69% for predicting no change", "least_change_taken_as_resolved": "17%"}}}, "known_limit": "In the comparison with measurements, five of nine films with much La or Zr had a calculated κ of 1.6 to 1.8 times the measured one, though two of LaLuO₃ had a third too little. So a rise in κ that comes from adding either may not be real.", "atoms_in_the_cell": {"La": 10, "O": 67, "Zr": 26}, "density_g_per_cm3": 5.688, "youngs_modulus_gpa": 121.172, "mean_coordination": 6.472, "mean_bond_length_angstrom": 2.242, "formation_energy_ev_per_atom": -3.707, "static_dielectric_constant": 25.719, "refractive_index": 2.141, "tauc_gap_ev": 5.107, "bulk_modulus_gpa": 112.608, "shear_modulus_gpa": 45.876, "electronic_dielectric_constant": 4.432, "hse06_gap_between_levels_at_gamma_ev": 4.913, "failures": [], "structure_from_the_learned_potential": {"cubic_cell_side_angstrom": 11.246, "positions_angstrom": {"La": [[8.203, 1.421, 7.042], [7.682, 6.681, 10.364], [5.751, 4.305, 7.833], [0.154, 0.546, 3.386], [2.322, 9.337, 5.82], [10.792, 5.426, 1.668], [4.578, 7.677, 1.215], [9.967, 10.776, 11.117], [4.592, 3.923, 1.622], [9.954, 4.093, 9.058]], "O": [[6.781, 4.157, 2.795], [7.782, 2.782, 8.965], [8.345, 5.594, 4.66], [1.171, 6.616, 8.778], [10.923, 9.858, 1.785], [4.074, 6.058, 7.045], [5.537, 9.738, 7.36], [5.551, 4.606, 5.41], [2.942, 4.49, 8.987], [1.376, 3.618, 2.241], [2.937, 7.672, 2.822], [9.138, 4.271, 0.208], [2.058, 10.247, 3.586], [6.358, 8.52, 9.522], [7.281, 8.293, 3.825], [3.562, 5.657, 0.672], [3.739, 10.915, 9.53], [9.963, 6.333, 9.752], [0.281, 0.015, 6.089], [5.697, 6.066, 9.179], [1.631, 0.969, 10.486], [9.523, 8.018, 5.079], [4.769, 2.095, 3.329], [10.11, 2.839, 6.913], [2.255, 1.727, 4.677], [0.069, 7.778, 3.284], [5.446, 0.487, 0.521], [4.133, 10.978, 5.613], [7.723, 10.175, 6.16], [3.353, 2.573, 11.231], [8.076, 2.907, 5.268], [2.766, 1.282, 7.493], [1.111, 7.145, 0.585], [2.035, 6.738, 5.608], [5.329, 6.532, 3.269], [9.712, 10.463, 4.247], [10.336, 5.649, 6.465], [8.227, 9.953, 1.662], [2.418, 1.005, 1.929], [0.757, 2.659, 8.57], [0.195, 8.477, 6.772], [5.855, 1.779, 6.342], [3.516, 7.584, 10.104], [6.739, 0.261, 8.749], [8.036, 1.169, 0.345], [11.187, 2.54, 4.689], [2.827, 9.663, 0.594], [3.359, 4.733, 3.783], [9.0, 8.929, 9.987], [7.984, 5.287, 7.834], [4.859, 2.189, 8.941], [9.4, 10.8, 7.997], [1.738, 3.914, 6.318], [6.44, 7.507, 6.606], [4.335, 8.271, 5.202], [7.486, 1.592, 3.0], [6.528, 6.448, 1.037], [3.117, 8.754, 7.88], [0.827, 4.259, 10.943], [0.504, 9.38, 9.765], [5.475, 10.507, 3.336], [10.737, 1.511, 1.207], [0.176, 5.145, 4.111], [9.491, 3.817, 2.891], [6.427, 3.303, 0.284], [9.002, 6.996, 2.048], [8.974, 8.186, 7.576]], "Zr": [[2.133, 5.887, 10.592], [0.795, 1.941, 6.63], [4.969, 7.727, 8.215], [3.433, 0.401, 0.261], [6.563, 1.785, 10.232], [8.242, 6.629, 6.405], [0.022, 6.901, 5.162], [1.737, 3.716, 4.193], [10.602, 7.965, 8.866], [4.751, 0.457, 7.552], [7.29, 6.255, 2.962], [1.149, 2.429, 0.677], [2.678, 2.42, 9.199], [2.163, 5.557, 7.38], [6.247, 2.949, 4.493], [6.846, 0.074, 1.991], [7.557, 9.651, 8.319], [4.18, 6.237, 4.836], [9.911, 9.833, 6.203], [3.609, 0.505, 3.787], [9.346, 8.814, 3.024], [9.756, 3.987, 5.034], [1.478, 8.662, 2.049], [8.208, 3.058, 1.526], [6.02, 9.342, 5.157], [2.499, 9.285, 9.708]]}}, "structure_relaxed_by_dft": {"cubic_cell_side_angstrom": 11.216, "positions_angstrom": {"La": [[8.185, 1.422, 7.032], [7.672, 6.665, 10.347], [5.729, 4.302, 7.817], [0.142, 0.535, 3.369], [2.295, 9.33, 5.823], [10.756, 5.434, 1.645], [4.585, 7.667, 1.211], [9.933, 10.723, 11.076], [4.606, 3.927, 1.609], [9.927, 4.096, 9.006]], "O": [[6.769, 4.135, 2.795], [7.782, 2.77, 8.939], [8.332, 5.571, 4.661], [1.176, 6.613, 8.747], [10.897, 9.828, 1.787], [4.063, 6.064, 7.032], [5.508, 9.71, 7.36], [5.574, 4.627, 5.404], [2.947, 4.481, 8.957], [1.385, 3.614, 2.216], [2.923, 7.613, 2.848], [9.13, 4.25, 0.191], [2.039, 10.191, 3.586], [6.311, 8.527, 9.552], [7.262, 8.279, 3.819], [3.548, 5.653, 0.679], [3.72, 10.914, 9.522], [9.95, 6.328, 9.738], [0.286, 11.202, 6.056], [5.692, 6.058, 9.169], [1.594, 0.957, 10.478], [9.489, 7.987, 5.074], [4.75, 2.086, 3.313], [10.092, 2.82, 6.869], [2.254, 1.695, 4.693], [0.056, 7.731, 3.26], [5.417, 0.495, 0.504], [4.174, 10.942, 5.58], [7.695, 10.175, 6.158], [3.331, 2.564, 11.195], [8.074, 2.853, 5.208], [2.755, 1.253, 7.462], [1.121, 7.143, 0.572], [2.031, 6.737, 5.6], [5.325, 6.529, 3.262], [9.659, 10.433, 4.232], [10.32, 5.626, 6.465], [8.199, 9.886, 1.624], [2.37, 0.993, 1.94], [0.762, 2.658, 8.54], [0.192, 8.453, 6.752], [5.835, 1.803, 6.325], [3.522, 7.575, 10.074], [6.71, 0.26, 8.719], [8.021, 1.117, 0.306], [11.168, 2.515, 4.656], [2.833, 9.63, 0.618], [3.385, 4.689, 3.779], [8.959, 8.904, 9.954], [7.976, 5.28, 7.834], [4.845, 2.201, 8.904], [9.383, 10.776, 7.995], [1.746, 3.888, 6.291], [6.436, 7.519, 6.631], [4.331, 8.256, 5.2], [7.459, 1.567, 2.96], [6.493, 6.394, 1.034], [3.093, 8.767, 7.876], [0.817, 4.268, 10.896], [0.484, 9.38, 9.757], [5.432, 10.452, 3.276], [10.633, 1.563, 1.208], [0.191, 5.118, 4.107], [9.458, 3.835, 2.88], [6.44, 3.282, 0.288], [8.961, 6.971, 2.023], [8.952, 8.17, 7.558]], "Zr": [[2.138, 5.877, 10.555], [0.819, 1.908, 6.594], [4.938, 7.722, 8.222], [3.41, 0.411, 0.275], [6.551, 1.773, 10.193], [8.211, 6.617, 6.391], [0.019, 6.88, 5.144], [1.747, 3.687, 4.165], [10.587, 7.949, 8.84], [4.741, 0.463, 7.531], [7.271, 6.215, 2.956], [1.102, 2.441, 0.658], [2.671, 2.411, 9.172], [2.153, 5.538, 7.351], [6.23, 2.942, 4.49], [6.819, 0.044, 1.95], [7.524, 9.616, 8.314], [4.155, 6.234, 4.816], [9.873, 9.813, 6.19], [3.602, 0.49, 3.758], [9.306, 8.781, 3.01], [9.74, 3.964, 5.02], [1.483, 8.639, 2.061], [8.225, 3.019, 1.505], [5.986, 9.347, 5.151], [2.481, 9.278, 9.707]]}}, "run_times": ["melt and quench on the learned potential PET-MAD-S 1.6 (with VASP's single points, to correct its pressure), 6 runs (98 to 103 atoms): 4,553 to 8,052 s each on 4 vCPUs (AMD EPYC, Intel Xeon).", "r²SCAN+rVV10 relaxation in VASP, 6 runs (98 to 103 atoms): 388 to 1,255 s each on 16 vCPUs (AMD EPYC, Intel Xeon).", "r²SCAN response to a field in VASP, 4 runs (98 to 103 atoms): 1,866 to 3,425 s each on 16 vCPUs (AMD EPYC, Intel Xeon).", "r²SCAN+rVV10 force constants in VASP, 4 runs (98 to 103 atoms): 763 to 1,413 s each on 16 vCPUs (AMD EPYC, Intel Xeon).", "r²SCAN+rVV10 elastic constants in VASP, 6 runs (98 to 103 atoms): 898 to 2,430 s each on 16 vCPUs (AMD EPYC, Intel Xeon).", "HSE06 levels in VASP, 4 runs (98 to 103 atoms): 338 to 695 s each on 16 vCPUs (AMD EPYC).", "r²SCAN optical spectrum in VASP, 4 runs (98 to 103 atoms): 948 to 1,513 s each on 16 vCPUs (AMD EPYC, Intel Xeon)."]}